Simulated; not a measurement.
{"formula": "CaZnGe2O6", "space_group": "C2/c", "property": "lattice thermal conductivity", "of": {"temperature_K": 600}, "method": {"name": "the phonons' Boltzmann equation with three-phonon, four-phonon and isotope scattering, and wave-like tunnelling between branches, on forces from r²SCAN", "program": "The DFT code, phono3py 4.13 and FourPhonon 1.3, with our own scripts for the force constants", "known_error": "In our test of r²SCAN near 300 K on 7 crystals with such strongly damped phonons, it was typically a factor of 1.4 from the measured value, and mostly too low."}, "notes": ["The crystal is taken as perfectly ordered, and any mixing of its elements on one kind of site, as in a solid solution, would usually lower the conductivity, and greatly if their masses differ widely.", "The conductivity is a mean over directions, for the perfect lattice as it is at 0 K, whether or not that survives to this temperature.", "The force constants were fitted to the forces in 70 randomly displaced supercells, with Born charges found by perturbation theory with r²SCAN.", "The strongest bonds set the cubic forces' share, which says little of a loosely held atom.", "The carriers' medians are weighted by the heat that each mode carries, and that of the free path needn't be the product of the other two. These medians follow whichever modes still carry the heat, so more scattering can raise them.", "Branches are counted from the lowest at each wavevector.", "The phonons' mesh has 350 wavevectors, and a listed mode's share of the heat is that of all its equivalent wavevectors together. The modes nearest Γ also stand for the longer waves that the mesh misses, so their shares, and those of the lowest frequencies, depend on the mesh.", "Tunnelling between branches is in the conductivity, and is left out of the shares of the heat and of the medians.", "An element's sites are numbered in the order in which the structure lists them.", "Wavevectors q are in the reciprocal axes of the conventional cell.", "The remaining notes are on the crystal's structure and ground state.", "A crystal with this formula and space group has been made, but this one began from another, predicted structure, and needn't have the same arrangement of atoms.", "The gap in r²SCAN is typically 20 to 30% too narrow, by our tests."], "caution": "Some of these results are doubtful; see the notes after them.", "structure": {"cell": {"a": 10.105, "b": 9.946, "c": 5.667, "beta": 110.44}, "sites": [["Ca", "4e", 0, 0.1075, 0.25], ["Zn", "4e", 0, 0.7719, 0.25], ["Ge", "8f", 0.1907, 0.4185, 0.2034], ["O", "8f", 0.1127, 0.2657, 0.0893], ["O", "8f", 0.1245, 0.0842, 0.6749], ["O", "8f", 0.1369, 0.459, 0.4619]], "relaxed_in": "r²SCAN", "starting_structure": "a calculated one from the Alexandria database"}, "values": {"conductivity_W_per_m_K": 3.2, "conductivity_by_axis_W_per_m_K": {"a": 2.6, "b": 2.9, "c": 3.8}, "principal_conductivities_W_per_m_K": [2.6, 2.9, 4.0], "isotopically_pure_conductivity_W_per_m_K": 3.2, "conductivity_in_100_nm_grains_W_per_m_K": 2.5, "conductivity_by_axis_within_one_100_nm_grain_W_per_m_K": {"a": 2.2, "b": 2.2, "c": 3.2}, "frequency_below_which_heat_is_carried_in_100_nm_grains_cm-1": {"50%": 65, "90%": 204}, "percent_of_heat_by_the_lowest_three_branches_in_100_nm_grains": 64, "lattice_thermal_diffusivity_mm2_per_s": 1.1, "isochoric_heat_capacity_MJ_per_m3_K": 2.84, "heat_carriers": {"median_free_path_nm": 21, "median_speed_km_per_s": 3.0, "median_lifetime_ps": 6.6, "percent_of_heat_capacity_that_carries_half_the_heat": 0.6}, "frequency_below_which_heat_is_carried_cm-1": {"50%": 57, "90%": 182}, "percent_of_heat_by_frequency_cm-1": {"0 to 25": 12, "25 to 50": 31, "50 to 75": 25, "75 to 100": 9, "100 to 125": 5, "125 to 150": 4, "150 to 175": 3, "175 to 200": 3, "200 to 225": 2, "225 to 250": 1, "over 250": 5}, "percent_of_heat_by_branch": {"1": 24, "2": 29, "3": 19, "4": 3, "5": 2, "6": 1, "7 to 60": 21}, "modes_that_carry_the_most_heat": [{"branch": 2, "at": "q = (0, 1/5, 0)", "equivalent_wavevectors": 2, "frequency_cm-1": 24, "speed_km_per_s": 3.5, "lifetime_ps": 63, "percent_of_heat": 4.5}, {"branch": 3, "at": "q = (0, 1/5, 0)", "equivalent_wavevectors": 2, "frequency_cm-1": 34, "speed_km_per_s": 4.9, "lifetime_ps": 24, "percent_of_heat": 3.2}, {"branch": 3, "at": "q = (0, 0, 1/7)", "equivalent_wavevectors": 2, "frequency_cm-1": 62, "speed_km_per_s": 6.6, "lifetime_ps": 9.4, "percent_of_heat": 3.0}, {"branch": 2, "at": "q = (1/5, 0, 0)", "equivalent_wavevectors": 2, "frequency_cm-1": 25, "speed_km_per_s": 3.4, "lifetime_ps": 39, "percent_of_heat": 2.7}, {"branch": 3, "at": "q = (1/5, 1/5, 0)", "equivalent_wavevectors": 4, "frequency_cm-1": 54, "speed_km_per_s": 4.8, "lifetime_ps": 9.0, "percent_of_heat": 2.2}, {"branch": 3, "at": "q = (1/5, 0, 0)", "equivalent_wavevectors": 2, "frequency_cm-1": 37, "speed_km_per_s": 5.3, "lifetime_ps": 13, "percent_of_heat": 2.1}, {"branch": 1, "at": "q = (1/5, 0, 0)", "equivalent_wavevectors": 2, "frequency_cm-1": 24, "speed_km_per_s": 3.4, "lifetime_ps": 29, "percent_of_heat": 2.0}, {"branch": 2, "at": "q = (1/5, 1/5, 0)", "equivalent_wavevectors": 4, "frequency_cm-1": 32, "speed_km_per_s": 3.3, "lifetime_ps": 17, "percent_of_heat": 2.0}], "heat_capacity_weighted_anharmonic_linewidth_percent_of_frequency": 4.4, "cubic_forces_at_classical_thermal_displacements_percent_of_harmonic": 22, "four_phonon_percent_of_heat_carrying_phonons_scattering": 14, "tunnelling_percent_of_conductivity": 21}, "ground_state": {"method": "r²SCAN", "program": "dft", "energy_above_hull_meV_per_atom": 35, "magnetic_order": "none"}, "notes_on_the_results": {"notes": ["The direction of the lowest principal value lies 2° from a.", "The conductivity would be 13% higher without four-phonon scattering, and unchanged in the relaxation-time approximation.", "Our own correction for the longest sound waves, which phono3py's mesh samples poorly, gives 13% of the conductivity.", "The grains' walls are taken to scatter every phonon. The conductivity in grains includes 0.67 W/(m K) of tunnelling, which was calculated again with the walls' scattering added to the modes' widths. The values by axis within one grain include tunnelling.", "Tunnelling isn't calculated again for the mean values without four-phonon scattering and with one isotope of each element, but is held at 0.67 W/(m K).", "By the fitted force constants, the lowest optical mode at Γ is 69 cm⁻¹, with 42% of its kinetic energy on Ge, 26% on Ca and 25% on O (10% on O2); and the lowest mode of the waves that double the cell, at q = (1/2, 1/2, 0), is 46 cm⁻¹, with 39% of its kinetic energy on Ge, 22% on Zn, 22% on O (11% on O2) and 16% on Ca. A mode can be low because its atoms are heavy, so these shares needn't show which atom is held most loosely.", "At 600 K its phonons are strongly damped. Heat then also shifts their frequencies, which is left out, and can change the value by a third or more.", "A separate calculation of its harmonic spectrum, by frozen waves, found no imaginary mode at its own wavevectors.", "The remaining notes are on the crystal's structure and ground state.", "Another structure of this formula, a measured one (COD 2014615) in space group C2/c too but with its atoms arranged differently, lies 25 meV per atom below the crystal."]}, "run_times": {"this_property": ["Drawing of randomly displaced supercells: 2 s on 4 vCPUs (AMD EPYC).", "r²SCAN single point, 70 runs: from 5 s (80 atoms, 4 k-points) to 33 s (100 atoms, 2×2×2 k-mesh) on 16 vCPUs, summing to 18 min.", "r²SCAN single point, 4 runs (60 atoms, 4 k-points): 21 to 25 s each on 4 vCPUs (Intel Xeon), summing to 94 s.", "r²SCAN DFPT permittivity and Born charges with their ground state (20 atoms, 36 k-points, further k-points of its own for the field's response): 29 s on 16 vCPUs (Intel Xeon).", "phono3py and FourPhonon, phonon Boltzmann transport with three-phonon scattering and randomly sampled four-phonon processes, after a fit of force constants to given forces (20 atoms, 350 three-phonon q-points): 5.4 min on 16 vCPUs (AMD EPYC).", "Together these used 6.4 vCPU-hours."]}}